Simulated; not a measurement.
{"formula": "Mn2CrVSe6", "space_group": "R3", "property": "orbital make-up of the electronic states", "method": {"name": "r²SCAN, with Löwdin's projections of the states", "program": "our DFT code", "known_error": "In our tests on 61 crystals, our DFT code and VASP agreed within 0.05 eV on a centre and 1 point on a share nine times in ten, but another choice of orbitals often changes a share by 10 to 60% of itself, and typically moves a centre by 0.1 eV, or by 0.3 for an early metal's d and 0.7 for a metal's p."}, "notes": ["Our DFT code projects the states on free atoms' orbitals, made orthogonal by Löwdin's method, and our own script averages over energy, so counts and shares are approximate.", "A shell's centre is the mean energy of the middle 80% of its filled states, over all its element's atoms, and its marks are the means around their 10% and 90% points. Its count includes its share of the bonds, so a formally empty shell has one too.", "Energies are from the Fermi level, and states are counted down to −12 eV, or −17 for Cr 3d, V 3d and Se 4p. A shell may have gaps between its marks, so its centre is a mean and needn't be a level. Weight in a distant band can pull a mark far out, and the centre too.", "Densities of states are of both spins, and are converged to about 5%, except beside narrow peaks and in dips. Those at the Fermi level are averaged over about 0.1 eV, so beside a steep edge they take in its tail.", "The rest of the states lies in shells that aren't named, such as most elements' outer s, or in no orbital, as between the atoms. Most metals' empty p shells aren't projected on, so their neighbours' counts and shares take in part of that weight.", "These states are calculated without spin–orbit coupling, which would split Se 4p.", "The remaining notes are on the crystal's structure and ground state.", "Without a U, r²SCAN can turn an insulating sulfide or selenide with moments into a metal, as r²SCAN did GaV₄S₈ in our tests, though most such metals had no gap in HSE06 either.", "r²SCAN can give a metal moments that are too large, or that the real one lacks, and can choose the wrong order."], "caution": "The crystal's structure or ground state is in some doubt; see the notes after the results.", "values": {"filled_shells": {"Mn 3d": {"electrons_per_atom": 5.3, "centre_eV": -3.59, "lower_mark_eV": -4.9, "upper_mark_eV": -1.8}, "Cr 3d": {"electrons_per_atom": 4.7, "centre_eV": -2.43, "lower_mark_eV": -5.0, "upper_mark_eV": -1.1}, "V 3d": {"electrons_per_atom": 3.7, "centre_eV": -1.66, "lower_mark_eV": -4.7, "upper_mark_eV": -0.3}, "Se 4p": {"electrons_per_atom": 4.7, "centre_eV": -3.18, "lower_mark_eV": -5.3, "upper_mark_eV": -1.1}}, "states_at_the_fermi_level_per_eV_per_atom": 0.4, "mean_states_per_eV_per_atom_in_ranges_from_the_fermi_level": {"−1.5 to 0 eV": 0.57, "−0.3 to 0 eV": 0.37, "0 to 0.3 eV": 0.33, "0 to 1.5 eV": 0.42}, "shares_at_the_fermi_level_percent": {"Se 4p": 48, "V 3d": 35, "Mn 3d": 9, "Cr 3d": 4, "the rest": 5}, "states_at_the_fermi_level_per_eV_per_atom_of_its_element": {"Mn 3d": 0.17, "Cr 3d": 0.16, "V 3d": 1.37, "Se 4p": 0.32}}, "structure": {"cell": {"a": 6.445, "c": 17.142}, "sites": [["Mn", "3a", 0, 0, 0], ["Mn", "3a", 0, 0, 0.5001], ["Cr", "3a", 0, 0, 0.1885], ["V", "3a", 0, 0, 0.6902], ["Se", "9b", -0.002, 0.686, 0.5947], ["Se", "9b", 0.0223, 0.353, 0.7618]], "relaxed_in": "r²SCAN", "starting_structure": "a calculated one from the Alexandria database"}, "ground_state": {"method": "r²SCAN", "program": "our DFT code", "energy_above_hull_meV_per_atom": 49, "magnetic_order": "ferromagnetic"}, "notes_on_the_results": {"notes": ["Within 1.5 eV of the Fermi level the density of states, per eV and atom and averaged over about 0.1 eV, is highest (1.04) at the upper end of that range. Within 1.5 eV of the Fermi level it is lowest (0.12) at +0.35 eV.", "The remaining notes are on the crystal's structure and ground state.", "The Mn and V ions lie on a symmetry axis and, by a rough count from the net moment, may have their d level partly filled, and no run started from a Jahn–Teller distortion that alternates from ion to ion. So r²SCAN could have missed a gap that needs such a distortion, or an order of the orbitals or charges."]}, "run_times": {"this_property": ["Our DFT code, r²SCAN single point with density of states (10 atoms, 7×7×7 k-mesh, 13×13×13 k-mesh for the density of states, spin-polarised): 2.7 min on 16 vCPUs (AMD EPYC)."]}}